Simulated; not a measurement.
{"material": "amorphous In₇₂Ge₂₈ oxide", "family": "amorphous oxide semiconductors", "design": {"base": "In", "second": "Ge", "second_percent": 28, "third": null, "third_percent": 0, "fourth": null, "fourth_percent": 0}, "nominal_atomic_percent": {"Ge": 10.61, "In": 27.27, "O": 62.12}, "method": "The learned potential PET-MAD-S 1.6 cooled 6 melts of about 102 atoms (starting temperature 3400 to 3700 K) at 74 to 81 K/ps, with its pressure corrected to DFT's, to 45% of their starting temperature, and then to 300 K in a few ps. r²SCAN+rVV10 then relaxed each glass's atoms and volume at 0 K. Springs kept the hot anions from pairing. So fast a quench leaves more disorder than a real glass has, and the composition may really crystallise or unmix. VASP then calculated the cells in r²SCAN+rVV10 at one k-point, without spin. A cell counts as relaxed if no force is over 0.15 eV/Å. A learned potential proposes how the ions follow a strain or a field, and directions in which it slides are pinned. That can leave one cell's modulus a fifth too high. The moduli are Voigt's averages, an upper bound. Neighbours are counted within 1.32 times the cation's usual distance to its three nearest anions, and their means are over the cations. The mean bond length averages each kind of bond's median. The formation energy is from the elements' crystals and molecules, whose runs had their own cutoff and k-meshes, with no correction. The electrons' responses are plain r²SCAN's. ε∞ is from our DFT code, by perturbation theory on a 3×3×3 mesh, with the cells as VASP had relaxed them. The ions' part of κ is VASP's, with Born charges from a finite field at one k-point. The spectrum is VASP's, of independent electrons on a 3×3×3 mesh, with the empty bands raised by HSE06's shift. Tauc's line is fitted where α is 30,000 to 200,000 per cm, and no gap is given where it ends well below the cells' lowest transitions. The index is at 633 nm, from our DFT code's ε∞, with that spectrum's dispersion.", "check_against_measurements": {"summary": "Against measurements on dense films and bulk glasses of oxides and oxynitrides, this method's mean error, and its root-mean-square error in a change, were: density 1% low and 5% (45 cases); Young's modulus 18% low and 21% (29 cases); index 1% high and 3% (34 cases); dielectric constant κ 3% low and 37% (76 cases); Tauc gap 13% low and 23% (31 cases, and 1 with no value). Over amorphous materials of all sorts, they were 1% high and 2% for 50 bond lengths, and 1% high and 13% for 53 coordination numbers. No formation energy or thermal conductivity was compared. Those cases had ε∞ from VASP's finite field at one k-point, so the index and κ with our DFT code's ε∞ haven't been compared with measurements.", "properties": {"density": {"bar": "met", "least_change_taken_as_resolved": "12%"}, "Young's modulus": {"bar": "missed, with an error in a change of 21% (23% among films), against a bar of 11% and 64% for predicting no change", "least_change_taken_as_resolved": "26%"}, "refractive index": {"bar": "missed, with an error in a change of 4.1% among films, against a bar of 3.5% and 19% for predicting no change", "least_change_taken_as_resolved": "7%"}, "dielectric constant κ": {"bar": "missed, with an error in a change of 37% (45% among films), against a bar of 15% and 90% for predicting no change", "least_change_taken_as_resolved": "57%"}, "mean bond length": {"bar": "missed, with an error in a change of 2.7% among films, against a bar of 2% and 22% for predicting no change", "least_change_taken_as_resolved": "4%"}, "mean coordination number": {"bar": "missed, with an error in a change of 13% (15% among films), against a bar of 10% and 69% for predicting no change", "least_change_taken_as_resolved": "17%"}}}, "density_g_per_cm3": {"mean": 6.273, "standard_error": 0.087, "cells": 6}, "youngs_modulus_gpa": {"mean": 98.473, "standard_error": 4.385, "cells": 6}, "refractive_index": {"mean": 2.064, "standard_error": 0.012, "cells": 4}, "static_dielectric_constant": {"mean": 14.038, "standard_error": 0.537, "cells": 4}, "mean_coordination": {"mean": 5.356, "standard_error": 0.046, "cells": 6}, "mean_bond_length_angstrom": {"mean": 2.072, "standard_error": 0.003, "cells": 6}, "formation_energy_ev_per_atom": {"mean": -1.784, "standard_error": 0.009, "cells": 6}, "reuss_lower_bound_on_youngs_modulus_gpa": 91.941, "neighbours": {"Ge": {"O": {"number": 4.492, "median_distance_angstrom": 1.789}}, "In": {"O": {"number": 5.69, "median_distance_angstrom": 2.159}}, "O": {"Ge": {"number": 0.764, "median_distance_angstrom": 1.789}, "In": {"number": 2.503, "median_distance_angstrom": 2.159}}}, "notes_on_the_results": {"remarks": ["HSE06's highest filled and lowest empty levels at Γ, which may be a defect's, lie 2.49, 2.64, 2.05, 2.56 eV apart in the cells. It puts the six levels on each side of the gap 1.12 eV further apart, on average, than r²SCAN does.", "No Tauc gap is given, since the fitted line ends below the cells' lowest transitions.", "The cells' own indices are 2.070, 2.028, 2.086, 2.072, and those cells' mean density is 6.167 g/cm³."]}, "run_times": ["r²SCAN response to a field in our DFT code, 4 runs (103 atoms): 28 to 37 s each on one H100."]}